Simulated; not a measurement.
{"formula": "Ca2LaSi6", "space_group": "P6/mmm", "property": "Bader charges", "method": {"name": "r²SCAN, with Bader's analysis of the density", "program": "our DFT code", "known_error": "In our tests on over 100 crystals, our DFT code's and VASP's mean charges of an element differed by 0.01 e in the median, and by about 0.3 e at most, in perchlorates, where our DFT code's match a calculation with all the electrons."}, "notes": ["A Bader charge is not an oxidation state: in a salt it's usually smaller, and in an alloy it also counts how the atoms share the space.", "Our own script averages the atoms' charges, and gives any maximum of the density on a bond between two like atoms of a non-metal or metalloid to those atoms.", "Electrons between the atoms, as in an electride, count as an atom's unless the density has a maximum there."], "values": {"mean_charges_e": {"Ca": 1.37, "La": 1.37, "Si": -0.68}, "mean_basin_volumes_Å3": {"Ca": 14.1, "La": 22.4, "Si": 22.9}}, "structure": {"cell": {"a": 7.073, "c": 4.348}, "sites": [["Ca", "2c", "1/3", "2/3", 0], ["La", "1a", 0, 0, 0], ["Si", "6k", 0.3343, 0, 0.5]], "relaxed_in": "r²SCAN", "starting_structure": "a calculated one from the Alexandria database"}, "ground_state": {"method": "r²SCAN", "program": "our DFT code", "energy_above_hull_meV_per_atom": 72, "magnetic_order": "none"}, "run_times": {"this_property": ["Our DFT code, r²SCAN single point with Bader charges (9 atoms, 588 k-points): 18 s on 4 vCPUs (AMD EPYC)."]}}